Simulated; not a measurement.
{"material": "amorphous Al₀.₇Si₀.₃O₀.₃₇N₀.₈₆ on GaN", "family": "amorphous insulators on GaN and silicon carbide", "design": {"channel": "GaN", "host": "Al", "guest": "Si", "share": 0.3, "nitrogen": 0.7}, "what": "one periodic stack of amorphous Al₀.₇Si₀.₃O₀.₃₇N₀.₈₆ and GaN(0001), with two interfaces", "formula": "Al45Ga120H18N179O26Si19", "method": "Quenched from the melt with the learned potential PET-MAD, and partly relaxed in r²SCAN with the channel's inner planes held. The barriers use this stack's line-up, HSE06 edges for the channel, and dielectric-dependent PBE0 edges for the vibrating glass. The channel is two mirrored halves, whose backs are capped with hydrogen and face each other across a gap.", "check_against_measurements": {"summary": "Barriers for holes were compared with 18 photoemission values from three groups, mostly of simple oxides on GaN. A change of insulator within one group's values was 0.63 eV off, against 1.03 eV for predicting no change, but among the metal oxides alone it was hardly better than predicting no change. Barriers for electrons failed the same check (1.6 eV off, no better than no change), and oxynitrides, the interface's own dipole and the other properties are unchecked.", "properties": {"barrier for holes": {"bar": "missed, with an error in a change of 0.63 eV, where 0.5 was allowed and predicting no change gives 1.03", "least_change_taken_as_resolved": "0.65 eV"}}, "failed": {"barrier for electrons": "an error in a change of 1.63 eV, against a bar of 0.50 and 1.60 for predicting no change"}}, "known_limit": "Against 12 measured cases on GaN and SiC, ten of this method's conduction edges were within about 0.8 eV, as often high as low. MgO's was about 3 eV too low, and that of an oxide of Al and Ti 1.5 eV too high. So a change in the barrier for electrons between insulators was no better than predicting none.", "caveats": ["By our own rule, a cell is partly crystallised if its cations' strongest Bragg peak is over half a perfect crystal's. Glassy ones have 0.15 to 0.4 of it, and some lie between.", "The hybrid's gaps of these glasses can miss those of real films by about 2 eV either way. Silica's is 9.9 eV against a measured 8.9 (Afanas'ev and Stesmans, 2000), and MgO's barriers on GaN are 2.3 eV for holes and 0.1 for electrons, against a measured 1.2 and 2.8 (Supardan and colleagues, 2019)."], "quench_ps": 13.8, "partly_crystallised": false, "strongest_bragg_peak_of_the_cations": 0.305, "barriers_ev": {"electrons": 1.407, "holes": 0.241}, "r2scan_gap_at_one_k_point_ev": 0.023, "largest_force_left_ev_angstrom": 0.085, "structure_from_learned_potential": {"lattice_angstrom": [[9.567, 5.524, 0.0], [-9.567, 5.524, 0.0], [0.0, 0.0, 47.016]], "sites_fractional": [["Ga", 0.0138, 0.5105, 0.5938], ["Ga", 0.1763, 0.8397, 0.5941], ["Ga", 0.0066, 0.0045, 0.597], ["Ga", 0.1794, 0.3421, 0.5968], ["Ga", 0.3405, 0.6689, 0.5959], ["Ga", 0.3408, 0.1702, 0.594], ["Ga", 0.5092, 0.5041, 0.597], ["Ga", 0.6772, 0.837, 0.6009], ["Ga", 0.5071, 0.0034, 0.5963], ["Ga", 0.6723, 0.3374, 0.5923], ["Ga", 0.8413, 0.6732, 0.5978], ["Ga", 0.8422, 0.1687, 0.5987], ["N", 0.1766, 0.6746, 0.581], ["N", 0.3419, 0.0049, 0.5815], ["N", 0.1719, 0.171, 0.5832], ["N", 0.344, 0.5033, 0.5824], ["N", 0.5107, 0.8372, 0.5848], ["N", 0.5053, 0.3375, 0.5816], ["N", 0.6741, 0.6709, 0.584], ["N", 0.8396, 0.0044, 0.584], ["N", 0.6775, 0.1702, 0.5841], ["N", 0.8425, 0.506, 0.5828], ["N", 0.0065, 0.8384, 0.5833], ["N", 0.0074, 0.337, 0.5853], ["Ga", 0.1685, 0.6681, 0.5402], ["Ga", 0.3344, 0.0004, 0.5404], ["Ga", 0.1666, 0.1668, 0.5413], ["Ga", 0.3349, 0.5004, 0.5412], ["Ga", 0.5021, 0.8336, 0.5422], ["Ga", 0.4999, 0.3345, 0.5403], ["Ga", 0.6675, 0.6677, 0.5421], ["Ga", 0.8333, 0.9997, 0.5421], ["Ga", 0.6682, 0.1661, 0.5413], ["Ga", 0.8349, 0.5022, 0.5409], ["Ga", 0.0003, 0.8338, 0.5414], ["Ga", 0.0005, 0.3328, 0.5418], ["N", 0.0, 0.5, 0.5279], ["N", 0.1667, 0.8333, 0.5279], ["N", 0.0, 0.0, 0.5279], ["N", 0.1667, 0.3333, 0.5279], ["N", 0.3333, 0.6667, 0.5279], ["N", 0.3333, 0.1667, 0.5279], ["N", 0.5, 0.5, 0.5279], ["N", 0.6667, 0.8333, 0.5279], ["N", 0.5, 0.0, 0.5279], ["N", 0.6667, 0.3333, 0.5279], ["N", 0.8333, 0.6667, 0.5279], ["N", 0.8333, 0.1667, 0.5279], ["Ga", 0.0, 0.5, 0.4863], ["Ga", 0.1667, 0.8333, 0.4863], ["Ga", 0.0, 0.0, 0.4863], ["Ga", 0.1667, 0.3333, 0.4863], ["Ga", 0.3333, 0.6667, 0.4863], ["Ga", 0.3333, 0.1667, 0.4863], ["Ga", 0.5, 0.5, 0.4863], ["Ga", 0.6667, 0.8333, 0.4863], ["Ga", 0.5, 0.0, 0.4863], ["Ga", 0.6667, 0.3333, 0.4863], ["Ga", 0.8333, 0.6667, 0.4863], ["Ga", 0.8333, 0.1667, 0.4863], ["N", 0.1667, 0.6667, 0.4727], ["N", 0.3333, 1.0, 0.4727], ["N", 0.1667, 0.1667, 0.4727], ["N", 0.3333, 0.5, 0.4727], ["N", 0.5, 0.8333, 0.4727], ["N", 0.5, 0.3333, 0.4727], ["N", 0.6667, 0.6667, 0.4727], ["N", 0.8333, 1.0, 0.4727], ["N", 0.6667, 0.1667, 0.4727], ["N", 0.8333, 0.5, 0.4727], ["N", 0.0, 0.8333, 0.4727], ["N", 1.0, 0.3333, 0.4727], ["Ga", 0.1667, 0.6667, 0.431], ["Ga", 0.3333, 1.0, 0.431], ["Ga", 0.1667, 0.1667, 0.431], ["Ga", 0.3333, 0.5, 0.431], ["Ga", 0.5, 0.8333, 0.431], ["Ga", 0.5, 0.3333, 0.431], ["Ga", 0.6667, 0.6667, 0.431], ["Ga", 0.8333, 1.0, 0.431], ["Ga", 0.6667, 0.1667, 0.431], ["Ga", 0.8333, 0.5, 0.431], ["Ga", 0.0, 0.8333, 0.431], ["Ga", 1.0, 0.3333, 0.431], ["N", 0.0, 0.5, 0.4174], ["N", 0.1667, 0.8333, 0.4174], ["N", 0.0, 0.0, 0.4174], ["N", 0.1667, 0.3333, 0.4174], ["N", 0.3333, 0.6667, 0.4174], ["N", 0.3333, 0.1667, 0.4174], ["N", 0.5, 0.5, 0.4174], ["N", 0.6667, 0.8333, 0.4174], ["N", 0.5, 0.0, 0.4174], ["N", 0.6667, 0.3333, 0.4174], ["N", 0.8333, 0.6667, 0.4174], ["N", 0.8333, 0.1667, 0.4174], ["Ga", 0.0, 0.5, 0.3758], ["Ga", 0.1667, 0.8333, 0.3758], ["Ga", 0.0, 0.0, 0.3758], ["Ga", 0.1667, 0.3333, 0.3758], ["Ga", 0.3333, 0.6667, 0.3758], ["Ga", 0.3333, 0.1667, 0.3758], ["Ga", 0.5, 0.5, 0.3758], ["Ga", 0.6667, 0.8333, 0.3758], ["Ga", 0.5, 0.0, 0.3758], ["Ga", 0.6667, 0.3333, 0.3758], ["Ga", 0.8333, 0.6667, 0.3758], ["Ga", 0.8333, 0.1667, 0.3758], ["N", 0.1667, 0.6667, 0.3622], ["N", 0.3333, 1.0, 0.3622], ["N", 0.1667, 0.1667, 0.3622], ["N", 0.3333, 0.5, 0.3622], ["N", 0.5, 0.8333, 0.3622], ["N", 0.5, 0.3333, 0.3622], ["N", 0.6667, 0.6667, 0.3622], ["N", 0.8333, 1.0, 0.3622], ["N", 0.6667, 0.1667, 0.3622], ["N", 0.8333, 0.5, 0.3622], ["N", 0.0, 0.8333, 0.3622], ["N", 1.0, 0.3333, 0.3622], ["H", 0.3333, 1.0, 0.3405], ["H", 0.1667, 0.1667, 0.3405], ["H", 0.3333, 0.5, 0.3405], ["H", 0.5, 0.8333, 0.3405], ["H", 0.6667, 0.6667, 0.3405], ["H", 0.6667, 0.1667, 0.3405], ["H", 0.8333, 0.5, 0.3405], ["H", 0.0, 0.8333, 0.3405], ["H", 1.0, 0.3333, 0.3405], ["Ga", 0.003, 0.5041, 0.9975], ["Ga", 0.1614, 0.8306, 0.0025], ["Ga", 0.9984, 0.0002, 0.9985], ["Ga", 0.169, 0.3305, 0.9992], ["Ga", 0.3344, 0.6662, 0.008], ["Ga", 0.3329, 0.1603, 0.0033], ["Ga", 0.5036, 0.4969, 0.9985], ["Ga", 0.6614, 0.8287, 0.9995], ["Ga", 0.4995, 0.9987, 0.0018], ["Ga", 0.6694, 0.3338, 0.9987], ["Ga", 0.832, 0.6679, 0.9993], ["Ga", 0.832, 0.1713, 0.998], ["N", 0.1653, 0.6629, 0.0145], ["N", 0.3329, 0.9946, 0.0153], ["N", 0.1657, 0.1637, 0.014], ["N", 0.3357, 0.4981, 0.0129], ["N", 0.4995, 0.8342, 0.0151], ["N", 0.501, 0.3299, 0.0134], ["N", 0.6644, 0.6643, 0.0135], ["N", 0.8305, 0.001, 0.011], ["N", 0.6663, 0.1654, 0.0134], ["N", 0.8361, 0.5008, 0.0131], ["N", 0.9961, 0.8359, 0.0142], ["N", 0.0028, 0.3358, 0.0117], ["Ga", 0.1642, 0.6654, 0.0564], ["Ga", 0.3335, 0.9992, 0.0564], ["Ga", 0.1657, 0.1656, 0.0555], ["Ga", 0.334, 0.4974, 0.0558], ["Ga", 0.5019, 0.8352, 0.0567], ["Ga", 0.5013, 0.3334, 0.0552], ["Ga", 0.6668, 0.6662, 0.0549], ["Ga", 0.8334, 0.0006, 0.0542], ["Ga", 0.6675, 0.1675, 0.0552], ["Ga", 0.8338, 0.5002, 0.0547], ["Ga", 0.9985, 0.8339, 0.0555], ["Ga", 0.0002, 0.3341, 0.0543], ["N", 0.0, 0.5, 0.0689], ["N", 0.1667, 0.8333, 0.0689], ["N", 0.0, 0.0, 0.0689], ["N", 0.1667, 0.3333, 0.0689], ["N", 0.3333, 0.6667, 0.0689], ["N", 0.3333, 0.1667, 0.0689], ["N", 0.5, 0.5, 0.0689], ["N", 0.6667, 0.8333, 0.0689], ["N", 0.5, 0.0, 0.0689], ["N", 0.6667, 0.3333, 0.0689], ["N", 0.8333, 0.6667, 0.0689], ["N", 0.8333, 0.1667, 0.0689], ["Ga", 0.0, 0.5, 0.1105], ["Ga", 0.1667, 0.8333, 0.1105], ["Ga", 0.0, 0.0, 0.1105], ["Ga", 0.1667, 0.3333, 0.1105], ["Ga", 0.3333, 0.6667, 0.1105], ["Ga", 0.3333, 0.1667, 0.1105], ["Ga", 0.5, 0.5, 0.1105], ["Ga", 0.6667, 0.8333, 0.1105], ["Ga", 0.5, 0.0, 0.1105], ["Ga", 0.6667, 0.3333, 0.1105], ["Ga", 0.8333, 0.6667, 0.1105], ["Ga", 0.8333, 0.1667, 0.1105], ["N", 0.1667, 0.6667, 0.1241], ["N", 0.3333, 1.0, 0.1241], ["N", 0.1667, 0.1667, 0.1241], ["N", 0.3333, 0.5, 0.1241], ["N", 0.5, 0.8333, 0.1241], ["N", 0.5, 0.3333, 0.1241], ["N", 0.6667, 0.6667, 0.1241], ["N", 0.8333, 1.0, 0.1241], ["N", 0.6667, 0.1667, 0.1241], ["N", 0.8333, 0.5, 0.1241], ["N", 0.0, 0.8333, 0.1241], ["N", 1.0, 0.3333, 0.1241], ["Ga", 0.1667, 0.6667, 0.1657], ["Ga", 0.3333, 1.0, 0.1657], ["Ga", 0.1667, 0.1667, 0.1657], ["Ga", 0.3333, 0.5, 0.1657], ["Ga", 0.5, 0.8333, 0.1657], ["Ga", 0.5, 0.3333, 0.1657], ["Ga", 0.6667, 0.6667, 0.1657], ["Ga", 0.8333, 1.0, 0.1657], ["Ga", 0.6667, 0.1667, 0.1657], ["Ga", 0.8333, 0.5, 0.1657], ["Ga", 0.0, 0.8333, 0.1657], ["Ga", 1.0, 0.3333, 0.1657], ["N", 0.0, 0.5, 0.1793], ["N", 0.1667, 0.8333, 0.1793], ["N", 0.0, 0.0, 0.1793], ["N", 0.1667, 0.3333, 0.1793], ["N", 0.3333, 0.6667, 0.1793], ["N", 0.3333, 0.1667, 0.1793], ["N", 0.5, 0.5, 0.1793], ["N", 0.6667, 0.8333, 0.1793], ["N", 0.5, 0.0, 0.1793], ["N", 0.6667, 0.3333, 0.1793], ["N", 0.8333, 0.6667, 0.1793], ["N", 0.8333, 0.1667, 0.1793], ["Ga", 0.0, 0.5, 0.221], ["Ga", 0.1667, 0.8333, 0.221], ["Ga", 0.0, 0.0, 0.221], ["Ga", 0.1667, 0.3333, 0.221], ["Ga", 0.3333, 0.6667, 0.221], ["Ga", 0.3333, 0.1667, 0.221], ["Ga", 0.5, 0.5, 0.221], ["Ga", 0.6667, 0.8333, 0.221], ["Ga", 0.5, 0.0, 0.221], ["Ga", 0.6667, 0.3333, 0.221], ["Ga", 0.8333, 0.6667, 0.221], ["Ga", 0.8333, 0.1667, 0.221], ["N", 0.1667, 0.6667, 0.2346], ["N", 0.3333, 1.0, 0.2346], ["N", 0.1667, 0.1667, 0.2346], ["N", 0.3333, 0.5, 0.2346], ["N", 0.5, 0.8333, 0.2346], ["N", 0.5, 0.3333, 0.2346], ["N", 0.6667, 0.6667, 0.2346], ["N", 0.8333, 1.0, 0.2346], ["N", 0.6667, 0.1667, 0.2346], ["N", 0.8333, 0.5, 0.2346], ["N", 0.0, 0.8333, 0.2346], ["N", 1.0, 0.3333, 0.2346], ["H", 0.3333, 1.0, 0.2563], ["H", 0.1667, 0.1667, 0.2563], ["H", 0.3333, 0.5, 0.2563], ["H", 0.5, 0.8333, 0.2563], ["H", 0.6667, 0.6667, 0.2563], ["H", 0.6667, 0.1667, 0.2563], ["H", 0.8333, 0.5, 0.2563], ["H", 0.0, 0.8333, 0.2563], ["H", 1.0, 0.3333, 0.2563], ["Si", 0.3304, 0.4044, 0.84], ["Al", 0.9644, 0.3064, 0.8876], ["Si", 0.5155, 0.3371, 0.648], ["Al", 0.5527, 0.077, 0.7933], ["O", 0.0602, 0.8787, 0.6875], ["N", 0.3534, 0.1732, 0.636], ["N", 0.8434, 0.6793, 0.9593], ["O", 0.6531, 0.712, 0.9137], ["Al", 0.7255, 0.6318, 0.7787], ["N", 0.3303, 0.7378, 0.8322], ["N", 0.4621, 0.3708, 0.8301], ["Al", 0.1539, 0.6477, 0.8508], ["Al", 0.8102, 0.354, 0.7486], ["N", 0.0102, 0.1896, 0.9047], ["O", 0.0147, 0.0445, 0.9577], ["N", 0.6517, 0.3412, 0.8524], ["N", 0.6987, 0.639, 0.8523], ["N", 0.6865, 0.1361, 0.6966], ["N", 0.5032, 0.473, 0.958], ["Si", 0.6829, 0.3016, 0.6953], ["Al", 0.4959, 0.73, 0.8423], ["Al", 0.2151, 0.3566, 0.7028], ["Al", 0.3989, 0.543, 0.7446], ["Al", 0.0547, 0.106, 0.8759], ["N", 0.1668, 0.2598, 0.8489], ["O", 0.017, 0.4942, 0.8334], ["O", 0.0354, 0.6407, 0.7895], ["Si", 0.6499, 0.4837, 0.8347], ["Al", 0.0192, 0.5012, 0.6969], ["Al", 0.1911, 0.1778, 0.6499], ["N", 0.9874, 0.498, 0.7358], ["Si", 0.8549, 0.9933, 0.6531], ["Al", 0.7918, 0.0562, 0.84], ["N", 0.2858, 0.6189, 0.6335], ["Si", 0.3487, 0.8095, 0.7495], ["O", 0.4648, 0.8192, 0.6675], ["Al", 0.0351, 0.5536, 0.911], ["Al", 0.7073, 0.5726, 0.7238], ["Si", 0.3417, 0.409, 0.9415], ["Si", 0.9986, 0.6996, 0.9482], ["Si", 0.3659, 0.7075, 0.6919], ["Al", 0.5993, 0.5878, 0.8851], ["N", 0.1687, 0.8193, 0.8601], ["Si", 0.8481, 0.1947, 0.7841], ["O", 0.6455, 0.9857, 0.9151], ["N", 0.6508, 0.8898, 0.8572], ["N", 0.8543, 0.6732, 0.6397], ["N", 0.8831, 0.0377, 0.6892], ["Al", 0.5105, 0.9713, 0.6893], ["Al", 0.0399, 0.3595, 0.7365], ["N", 0.0197, 0.0102, 0.6396], ["Al", 0.3116, 0.9587, 0.9499], ["Si", 0.4277, 0.0808, 0.8913], ["O", 0.4834, 0.9965, 0.9605], ["Al", 0.1988, 0.8449, 0.7027], ["N", 0.4363, 0.7604, 0.8999], ["N", 0.7216, 0.8412, 0.6404], ["N", 0.6435, 0.2529, 0.7776], ["N", 0.3724, 0.1866, 0.741], ["Al", 0.8731, 0.2249, 0.677], ["N", 0.1475, 0.5319, 0.8841], ["N", 0.5108, 0.4946, 0.64], ["Al", 0.8877, 0.874, 0.7503], ["Al", 0.9838, 0.1809, 0.9423], ["N", 0.2, 0.1582, 0.7897], ["O", 0.4401, 0.0857, 0.8213], ["O", 0.7865, 0.8065, 0.797], ["N", 0.6377, 0.4726, 0.9083], ["O", 0.6991, 0.6341, 0.6908], ["O", 0.3125, 0.1125, 0.9632], ["N", 0.3392, 0.6563, 0.7608], ["N", 0.7467, 0.5293, 0.8053], ["O", 0.0192, 0.5559, 0.6337], ["Al", 0.3702, 0.1736, 0.7012], ["O", 0.8557, 0.1424, 0.6407], ["Al", 0.3449, 0.9102, 0.8426], ["O", 0.4484, 0.93, 0.7732], ["O", 0.3705, 0.1541, 0.8687], ["N", 0.0303, 0.7152, 0.9119], ["O", 0.213, 0.338, 0.6369], ["N", 0.193, 0.8462, 0.6365], ["Al", 0.799, 0.8116, 0.8366], ["O", 0.6676, 0.3733, 0.6318], ["O", 0.0861, 0.9824, 0.8931], ["O", 0.2918, 0.9654, 0.9115], ["Al", 0.6821, 0.6045, 0.9386], ["N", 0.1962, 0.8117, 0.7407], ["O", 0.6007, 0.7958, 0.9633], ["N", 0.0437, 0.3445, 0.6958], ["N", 0.2644, 0.4605, 0.8118], ["N", 0.5349, 0.2937, 0.6811], ["N", 0.9897, 0.5241, 0.9542], ["Si", 0.4796, 0.2311, 0.8419], ["N", 0.8581, 0.6933, 0.7483], ["Al", 0.5458, 0.3308, 0.7548], ["O", 0.3316, 0.5181, 0.9212], ["N", 0.4832, 0.9986, 0.8699], ["Si", 0.3487, 0.0114, 0.6481], ["Al", 0.8987, 0.5045, 0.8068], ["Al", 0.1937, 0.1494, 0.9456], ["Al", 0.5322, 0.3272, 0.9349], ["Al", 0.6905, 0.6699, 0.6556], ["N", 0.8633, 0.3782, 0.9072], ["Si", 0.5576, 0.9138, 0.8841], ["N", 0.6906, 0.3873, 0.7267], ["N", 0.6768, 0.3205, 0.958], ["Si", 0.324, 0.5897, 0.8916], ["N", 0.8425, 0.3986, 0.6769], ["N", 0.1844, 0.311, 0.959], ["N", 0.0612, 0.0158, 0.7394], ["Al", 0.634, 0.1167, 0.9393], ["Al", 0.1919, 0.323, 0.7823], ["O", 0.3404, 0.2763, 0.9234], ["N", 0.1767, 0.6744, 0.6834], ["N", 0.1528, 0.8172, 0.9631], ["Si", 0.1818, 0.6764, 0.6465], ["N", 0.8634, 0.2072, 0.7471], ["Al", 0.8424, 0.5024, 0.6469], ["Al", 0.6683, 0.8737, 0.7842], ["Si", 0.2131, 0.111, 0.7566], ["N", 0.8359, 0.2046, 0.9556], ["N", 0.4319, 0.8348, 0.7176], ["N", 0.4146, 0.5511, 0.865], ["N", 0.7396, 0.9047, 0.748], ["N", 0.2167, 0.1958, 0.6888], ["Al", 0.0481, 0.0322, 0.7009], ["Al", 0.5736, 0.8019, 0.9283], ["Al", 0.7771, 0.0472, 0.723], ["O", 0.5322, 0.7299, 0.8051], ["N", 0.3523, 0.5427, 0.6921], ["Al", 0.6934, 0.3567, 0.8908], ["N", 0.7144, 0.0501, 0.8022], ["Al", 0.3406, 0.6459, 0.7989], ["N", 0.3522, 0.0048, 0.6847], ["Al", 0.0622, 0.3555, 0.8311], ["Al", 0.0188, 0.8398, 0.6507], ["Si", 0.8414, 0.3645, 0.9456], ["N", 0.933, 0.9991, 0.8422], ["Al", 0.0267, 0.6707, 0.754], ["N", 0.2162, 0.372, 0.7439], ["Al", 0.0747, 0.1245, 0.8183], ["Si", 0.1275, 0.8607, 0.8917], ["N", 0.5557, 0.1916, 0.9128], ["N", 0.559, 0.5203, 0.7532], ["Al", 0.3483, 0.5101, 0.6515], ["N", 0.0067, 0.2414, 0.7989], ["O", 0.4902, 0.028, 0.6346], ["O", 0.8965, 0.2349, 0.8534], ["N", 0.8026, 0.3275, 0.7884]]}, "structure_after_r2scan": {"lattice_angstrom": [[9.567, 5.524, 0.0], [-9.567, 5.524, 0.0], [0.0, 0.0, 47.016]], "sites_fractional": [["Ga", 0.0081, 0.5077, 0.594], ["Ga", 0.1714, 0.8379, 0.5942], ["Ga", 0.0014, 0.0032, 0.5971], ["Ga", 0.1742, 0.34, 0.5968], ["Ga", 0.3345, 0.6669, 0.5962], ["Ga", 0.3355, 0.1681, 0.5942], ["Ga", 0.5039, 0.5023, 0.5972], ["Ga", 0.6726, 0.8356, 0.6009], ["Ga", 0.502, 0.0016, 0.5967], ["Ga", 0.6671, 0.3351, 0.5926], ["Ga", 0.8362, 0.671, 0.5978], ["Ga", 0.837, 0.1669, 0.5989], ["N", 0.1711, 0.6726, 0.5812], ["N", 0.3372, 0.0031, 0.5817], ["N", 0.1675, 0.1694, 0.5833], ["N", 0.3391, 0.5019, 0.5826], ["N", 0.5056, 0.8355, 0.5851], ["N", 0.5004, 0.3357, 0.5819], ["N", 0.6694, 0.6691, 0.5842], ["N", 0.8351, 0.0028, 0.5842], ["N", 0.6723, 0.1683, 0.5844], ["N", 0.8371, 0.5038, 0.583], ["N", 0.002, 0.8369, 0.5835], ["N", 0.003, 0.3353, 0.5854], ["Ga", 0.1679, 0.6678, 0.5402], ["Ga", 0.334, 0.0003, 0.5405], ["Ga", 0.1661, 0.1667, 0.5413], ["Ga", 0.3344, 0.5003, 0.5412], ["Ga", 0.5015, 0.8335, 0.5424], ["Ga", 0.4993, 0.3343, 0.5405], ["Ga", 0.6669, 0.6675, 0.5421], ["Ga", 0.8328, 0.9996, 0.5421], ["Ga", 0.6676, 0.1659, 0.5415], ["Ga", 0.8342, 0.5017, 0.5409], ["Ga", 0.9997, 0.8337, 0.5414], ["Ga", 0.0, 0.3326, 0.5417], ["N", 0.0, 0.5, 0.5279], ["N", 0.1667, 0.8333, 0.5279], ["N", 0.0, 0.0, 0.5279], ["N", 0.1667, 0.3333, 0.5279], ["N", 0.3333, 0.6667, 0.5279], ["N", 0.3333, 0.1667, 0.5279], ["N", 0.5, 0.5, 0.5279], ["N", 0.6667, 0.8333, 0.5279], ["N", 0.5, 0.0, 0.5279], ["N", 0.6667, 0.3333, 0.5279], ["N", 0.8333, 0.6667, 0.5279], ["N", 0.8333, 0.1667, 0.5279], ["Ga", 0.0, 0.5, 0.4863], ["Ga", 0.1667, 0.8333, 0.4863], ["Ga", 0.0, 0.0, 0.4863], ["Ga", 0.1667, 0.3333, 0.4863], ["Ga", 0.3333, 0.6667, 0.4863], ["Ga", 0.3333, 0.1667, 0.4863], ["Ga", 0.5, 0.5, 0.4863], ["Ga", 0.6667, 0.8333, 0.4863], ["Ga", 0.5, 0.0, 0.4863], ["Ga", 0.6667, 0.3333, 0.4863], ["Ga", 0.8333, 0.6667, 0.4863], ["Ga", 0.8333, 0.1667, 0.4863], ["N", 0.1667, 0.6667, 0.4727], ["N", 0.3333, 1.0, 0.4727], ["N", 0.1667, 0.1667, 0.4727], ["N", 0.3333, 0.5, 0.4727], ["N", 0.5, 0.8333, 0.4727], ["N", 0.5, 0.3333, 0.4727], ["N", 0.6667, 0.6667, 0.4727], ["N", 0.8333, 1.0, 0.4727], ["N", 0.6667, 0.1667, 0.4727], ["N", 0.8333, 0.5, 0.4727], ["N", 0.0, 0.8333, 0.4727], ["N", 1.0, 0.3333, 0.4727], ["Ga", 0.1667, 0.6667, 0.431], ["Ga", 0.3333, 1.0, 0.431], ["Ga", 0.1667, 0.1667, 0.431], ["Ga", 0.3333, 0.5, 0.431], ["Ga", 0.5, 0.8333, 0.431], ["Ga", 0.5, 0.3333, 0.431], ["Ga", 0.6667, 0.6667, 0.431], ["Ga", 0.8333, 1.0, 0.431], ["Ga", 0.6667, 0.1667, 0.431], ["Ga", 0.8333, 0.5, 0.431], ["Ga", 0.0, 0.8333, 0.431], ["Ga", 1.0, 0.3333, 0.431], ["N", 0.0, 0.5, 0.4174], ["N", 0.1667, 0.8333, 0.4174], ["N", 0.0, 0.0, 0.4174], ["N", 0.1667, 0.3333, 0.4174], ["N", 0.3333, 0.6667, 0.4174], ["N", 0.3333, 0.1667, 0.4174], ["N", 0.5, 0.5, 0.4174], ["N", 0.6667, 0.8333, 0.4174], ["N", 0.5, 0.0, 0.4174], ["N", 0.6667, 0.3333, 0.4174], ["N", 0.8333, 0.6667, 0.4174], ["N", 0.8333, 0.1667, 0.4174], ["Ga", 0.0, 0.5, 0.3758], ["Ga", 0.1667, 0.8333, 0.3758], ["Ga", 0.0, 0.0, 0.3758], ["Ga", 0.1667, 0.3333, 0.3758], ["Ga", 0.3333, 0.6667, 0.3758], ["Ga", 0.3333, 0.1667, 0.3758], ["Ga", 0.5, 0.5, 0.3758], ["Ga", 0.6667, 0.8333, 0.3758], ["Ga", 0.5, 0.0, 0.3758], ["Ga", 0.6667, 0.3333, 0.3758], ["Ga", 0.8333, 0.6667, 0.3758], ["Ga", 0.8333, 0.1667, 0.3758], ["N", 0.1667, 0.6667, 0.3622], ["N", 0.3333, 1.0, 0.3622], ["N", 0.1667, 0.1667, 0.3622], ["N", 0.3333, 0.5, 0.3622], ["N", 0.5, 0.8333, 0.3622], ["N", 0.5, 0.3333, 0.3622], ["N", 0.6667, 0.6667, 0.3622], ["N", 0.8333, 1.0, 0.3622], ["N", 0.6667, 0.1667, 0.3622], ["N", 0.8333, 0.5, 0.3622], ["N", 0.0, 0.8333, 0.3622], ["N", 1.0, 0.3333, 0.3622], ["H", 0.3333, 1.0, 0.3405], ["H", 0.1667, 0.1667, 0.3405], ["H", 0.3333, 0.5, 0.3405], ["H", 0.5, 0.8333, 0.3405], ["H", 0.6667, 0.6667, 0.3405], ["H", 0.6667, 0.1667, 0.3405], ["H", 0.8333, 0.5, 0.3405], ["H", 0.0, 0.8333, 0.3405], ["H", 1.0, 0.3333, 0.3405], ["Ga", 0.0022, 0.5051, 0.9979], ["Ga", 0.1574, 0.8269, 0.0027], ["Ga", 0.9953, 0.9986, 0.999], ["Ga", 0.1678, 0.3317, 0.9998], ["Ga", 0.3305, 0.6646, 0.9979], ["Ga", 0.3308, 0.1585, 0.0039], ["Ga", 0.4979, 0.496, 0.9991], ["Ga", 0.6585, 0.8287, 0.0], ["Ga", 0.4961, 0.9942, 0.0019], ["Ga", 0.6659, 0.3318, 0.9989], ["Ga", 0.8279, 0.6664, 0.9994], ["Ga", 0.8289, 0.17, 0.9984], ["N", 0.1631, 0.6625, 0.0144], ["N", 0.33, 0.9924, 0.0152], ["N", 0.1635, 0.1621, 0.014], ["N", 0.3329, 0.497, 0.0134], ["N", 0.4957, 0.8306, 0.0146], ["N", 0.4987, 0.3289, 0.0134], ["N", 0.6617, 0.6633, 0.0136], ["N", 0.8294, 0.0013, 0.0116], ["N", 0.6629, 0.1637, 0.0134], ["N", 0.8327, 0.499, 0.013], ["N", 0.9926, 0.8343, 0.0143], ["N", 0.9994, 0.3347, 0.0118], ["Ga", 0.1662, 0.665, 0.0554], ["Ga", 0.3332, 0.9985, 0.0564], ["Ga", 0.1654, 0.166, 0.0555], ["Ga", 0.3337, 0.5001, 0.0548], ["Ga", 0.499, 0.8324, 0.0555], ["Ga", 0.501, 0.334, 0.0552], ["Ga", 0.6662, 0.6661, 0.0549], ["Ga", 0.8328, 0.0003, 0.0543], ["Ga", 0.6666, 0.1666, 0.0551], ["Ga", 0.834, 0.5002, 0.0545], ["Ga", 0.9983, 0.8336, 0.0554], ["Ga", 0.0, 0.3343, 0.0543], ["N", 0.0, 0.5, 0.0689], ["N", 0.1667, 0.8333, 0.0689], ["N", 0.0, 0.0, 0.0689], ["N", 0.1667, 0.3333, 0.0689], ["N", 0.3333, 0.6667, 0.0689], ["N", 0.3333, 0.1667, 0.0689], ["N", 0.5, 0.5, 0.0689], ["N", 0.6667, 0.8333, 0.0689], ["N", 0.5, 0.0, 0.0689], ["N", 0.6667, 0.3333, 0.0689], ["N", 0.8333, 0.6667, 0.0689], ["N", 0.8333, 0.1667, 0.0689], ["Ga", 0.0, 0.5, 0.1105], ["Ga", 0.1667, 0.8333, 0.1105], ["Ga", 0.0, 0.0, 0.1105], ["Ga", 0.1667, 0.3333, 0.1105], ["Ga", 0.3333, 0.6667, 0.1105], ["Ga", 0.3333, 0.1667, 0.1105], ["Ga", 0.5, 0.5, 0.1105], ["Ga", 0.6667, 0.8333, 0.1105], ["Ga", 0.5, 0.0, 0.1105], ["Ga", 0.6667, 0.3333, 0.1105], ["Ga", 0.8333, 0.6667, 0.1105], ["Ga", 0.8333, 0.1667, 0.1105], ["N", 0.1667, 0.6667, 0.1241], ["N", 0.3333, 1.0, 0.1241], ["N", 0.1667, 0.1667, 0.1241], ["N", 0.3333, 0.5, 0.1241], ["N", 0.5, 0.8333, 0.1241], ["N", 0.5, 0.3333, 0.1241], ["N", 0.6667, 0.6667, 0.1241], ["N", 0.8333, 1.0, 0.1241], ["N", 0.6667, 0.1667, 0.1241], ["N", 0.8333, 0.5, 0.1241], ["N", 0.0, 0.8333, 0.1241], ["N", 1.0, 0.3333, 0.1241], ["Ga", 0.1667, 0.6667, 0.1657], ["Ga", 0.3333, 1.0, 0.1657], ["Ga", 0.1667, 0.1667, 0.1657], ["Ga", 0.3333, 0.5, 0.1657], ["Ga", 0.5, 0.8333, 0.1657], ["Ga", 0.5, 0.3333, 0.1657], ["Ga", 0.6667, 0.6667, 0.1657], ["Ga", 0.8333, 1.0, 0.1657], ["Ga", 0.6667, 0.1667, 0.1657], ["Ga", 0.8333, 0.5, 0.1657], ["Ga", 0.0, 0.8333, 0.1657], ["Ga", 1.0, 0.3333, 0.1657], ["N", 0.0, 0.5, 0.1793], ["N", 0.1667, 0.8333, 0.1793], ["N", 0.0, 0.0, 0.1793], ["N", 0.1667, 0.3333, 0.1793], ["N", 0.3333, 0.6667, 0.1793], ["N", 0.3333, 0.1667, 0.1793], ["N", 0.5, 0.5, 0.1793], ["N", 0.6667, 0.8333, 0.1793], ["N", 0.5, 0.0, 0.1793], ["N", 0.6667, 0.3333, 0.1793], ["N", 0.8333, 0.6667, 0.1793], ["N", 0.8333, 0.1667, 0.1793], ["Ga", 0.0, 0.5, 0.221], ["Ga", 0.1667, 0.8333, 0.221], ["Ga", 0.0, 0.0, 0.221], ["Ga", 0.1667, 0.3333, 0.221], ["Ga", 0.3333, 0.6667, 0.221], ["Ga", 0.3333, 0.1667, 0.221], ["Ga", 0.5, 0.5, 0.221], ["Ga", 0.6667, 0.8333, 0.221], ["Ga", 0.5, 0.0, 0.221], ["Ga", 0.6667, 0.3333, 0.221], ["Ga", 0.8333, 0.6667, 0.221], ["Ga", 0.8333, 0.1667, 0.221], ["N", 0.1667, 0.6667, 0.2346], ["N", 0.3333, 1.0, 0.2346], ["N", 0.1667, 0.1667, 0.2346], ["N", 0.3333, 0.5, 0.2346], ["N", 0.5, 0.8333, 0.2346], ["N", 0.5, 0.3333, 0.2346], ["N", 0.6667, 0.6667, 0.2346], ["N", 0.8333, 1.0, 0.2346], ["N", 0.6667, 0.1667, 0.2346], ["N", 0.8333, 0.5, 0.2346], ["N", 0.0, 0.8333, 0.2346], ["N", 1.0, 0.3333, 0.2346], ["H", 0.3333, 1.0, 0.2563], ["H", 0.1667, 0.1667, 0.2563], ["H", 0.3333, 0.5, 0.2563], ["H", 0.5, 0.8333, 0.2563], ["H", 0.6667, 0.6667, 0.2563], ["H", 0.6667, 0.1667, 0.2563], ["H", 0.8333, 0.5, 0.2563], ["H", 0.0, 0.8333, 0.2563], ["H", 1.0, 0.3333, 0.2563], ["Si", 0.3186, 0.3995, 0.84], ["Al", 0.9508, 0.3001, 0.8879], ["Si", 0.5063, 0.3349, 0.6483], ["Al", 0.5417, 0.073, 0.7932], ["O", 0.05, 0.8753, 0.6876], ["N", 0.3446, 0.1709, 0.6364], ["N", 0.8358, 0.6756, 0.9592], ["O", 0.6428, 0.7085, 0.9133], ["Al", 0.7139, 0.6273, 0.7794], ["N", 0.3205, 0.7336, 0.8324], ["N", 0.4505, 0.3659, 0.8303], ["Al", 0.1443, 0.6436, 0.8513], ["Al", 0.7955, 0.3479, 0.7492], ["N", 0.9974, 0.1844, 0.9046], ["O", 0.0114, 0.0429, 0.958], ["N", 0.6404, 0.3381, 0.8529], ["N", 0.6868, 0.6339, 0.8524], ["N", 0.6753, 0.1334, 0.6967], ["N", 0.4978, 0.4736, 0.9582], ["Si", 0.672, 0.2989, 0.6956], ["Al", 0.4841, 0.7232, 0.8424], ["Al", 0.203, 0.3529, 0.7032], ["Al", 0.3865, 0.5384, 0.7454], ["Al", 0.0436, 0.1017, 0.8761], ["N", 0.155, 0.2554, 0.849], ["O", 0.0074, 0.4903, 0.8335], ["O", 0.0228, 0.6379, 0.7898], ["Si", 0.6388, 0.4793, 0.8348], ["Al", 0.007, 0.4964, 0.6975], ["Al", 0.1821, 0.1757, 0.6503], ["N", 0.9739, 0.4922, 0.7363], ["Si", 0.8469, 0.9913, 0.6536], ["Al", 0.7809, 0.0526, 0.8402], ["N", 0.2765, 0.6162, 0.6338], ["Si", 0.3358, 0.805, 0.7497], ["O", 0.454, 0.8169, 0.6678], ["Al", 0.0274, 0.5502, 0.9116], ["Al", 0.696, 0.5691, 0.7243], ["Si", 0.3351, 0.4085, 0.9422], ["Si", 0.9915, 0.6981, 0.9481], ["Si", 0.3546, 0.7041, 0.6921], ["Al", 0.5886, 0.5828, 0.8854], ["N", 0.1605, 0.8156, 0.86], ["Si", 0.8364, 0.1897, 0.7844], ["O", 0.6375, 0.9844, 0.9144], ["N", 0.641, 0.8833, 0.8569], ["N", 0.8464, 0.6715, 0.6399], ["N", 0.8738, 0.0346, 0.6895], ["Al", 0.4997, 0.9678, 0.6898], ["Al", 0.0268, 0.3545, 0.737], ["N", 0.0118, 0.0084, 0.6397], ["Al", 0.3052, 0.9555, 0.9501], ["Si", 0.4186, 0.0772, 0.8915], ["O", 0.4777, 0.9943, 0.9605], ["Al", 0.1874, 0.8404, 0.703], ["N", 0.429, 0.7569, 0.9004], ["N", 0.7139, 0.8389, 0.6408], ["N", 0.6342, 0.2489, 0.7772], ["N", 0.361, 0.183, 0.7411], ["Al", 0.8621, 0.2214, 0.6775], ["N", 0.139, 0.5295, 0.8843], ["N", 0.5022, 0.4925, 0.6403], ["Al", 0.876, 0.8692, 0.7513], ["Al", 0.9776, 0.177, 0.9425], ["N", 0.1888, 0.155, 0.7899], ["O", 0.4308, 0.0821, 0.8214], ["O", 0.7749, 0.8019, 0.7973], ["N", 0.6298, 0.4707, 0.9086], ["O", 0.6902, 0.6276, 0.6908], ["O", 0.3106, 0.1111, 0.9638], ["N", 0.3274, 0.6528, 0.761], ["N", 0.7352, 0.5233, 0.8055], ["O", 0.0106, 0.5542, 0.634], ["Al", 0.3592, 0.1703, 0.7016], ["O", 0.8473, 0.1395, 0.6412], ["Al", 0.3353, 0.906, 0.8428], ["O", 0.4348, 0.9272, 0.773], ["O", 0.3604, 0.1491, 0.8687], ["N", 0.0221, 0.7114, 0.9118], ["O", 0.205, 0.3355, 0.637], ["N", 0.1846, 0.8441, 0.6368], ["Al", 0.7832, 0.809, 0.8377], ["O", 0.659, 0.3714, 0.6322], ["O", 0.074, 0.9757, 0.8921], ["O", 0.282, 0.9626, 0.9115], ["Al", 0.6745, 0.6048, 0.9387], ["N", 0.1833, 0.8067, 0.7408], ["O", 0.6241, 0.8126, 0.9625], ["N", 0.0318, 0.3403, 0.6964], ["N", 0.2531, 0.456, 0.8118], ["N", 0.5235, 0.289, 0.6812], ["N", 0.9825, 0.5225, 0.9541], ["Si", 0.4694, 0.2273, 0.8421], ["N", 0.8461, 0.6887, 0.7488], ["Al", 0.5343, 0.3271, 0.7552], ["O", 0.3213, 0.5112, 0.9207], ["N", 0.4738, 0.9942, 0.87], ["Si", 0.3401, 0.0093, 0.6485], ["Al", 0.8879, 0.5003, 0.8072], ["Al", 0.1912, 0.1496, 0.9474], ["Al", 0.5248, 0.326, 0.9352], ["Al", 0.6822, 0.6674, 0.656], ["N", 0.8545, 0.3756, 0.9074], ["Si", 0.5481, 0.9092, 0.884], ["N", 0.6785, 0.3837, 0.7269], ["N", 0.6695, 0.3159, 0.958], ["Si", 0.3152, 0.5867, 0.8919], ["N", 0.8318, 0.3961, 0.6773], ["N", 0.1785, 0.3084, 0.9595], ["N", 0.0496, 0.0104, 0.7399], ["Al", 0.6266, 0.1156, 0.9394], ["Al", 0.1795, 0.3189, 0.7826], ["O", 0.3344, 0.2743, 0.9244], ["N", 0.1656, 0.6705, 0.6837], ["N", 0.144, 0.8177, 0.9631], ["Si", 0.1723, 0.6737, 0.6468], ["N", 0.8516, 0.2027, 0.7474], ["Al", 0.8337, 0.5006, 0.6473], ["Al", 0.657, 0.8684, 0.7844], ["Si", 0.202, 0.1075, 0.7571], ["N", 0.8311, 0.2034, 0.9559], ["N", 0.4198, 0.8307, 0.7178], ["N", 0.4035, 0.5465, 0.865], ["N", 0.7288, 0.9003, 0.7482], ["N", 0.2055, 0.1921, 0.6892], ["Al", 0.0375, 0.028, 0.7015], ["Al", 0.5701, 0.8032, 0.9288], ["Al", 0.7674, 0.043, 0.7235], ["O", 0.5204, 0.7255, 0.805], ["N", 0.3407, 0.5392, 0.6922], ["Al", 0.6835, 0.3541, 0.8912], ["N", 0.7022, 0.0449, 0.8023], ["Al", 0.3286, 0.642, 0.7992], ["N", 0.3412, 0.0012, 0.6851], ["Al", 0.0513, 0.3511, 0.8314], ["Al", 0.01, 0.8379, 0.6508], ["Si", 0.8349, 0.3624, 0.9458], ["N", 0.9209, 0.9957, 0.8423], ["Al", 0.0136, 0.6658, 0.7542], ["N", 0.2038, 0.368, 0.7442], ["Al", 0.0631, 0.12, 0.8187], ["Si", 0.1177, 0.8565, 0.8916], ["N", 0.5468, 0.1892, 0.9128], ["N", 0.5471, 0.5159, 0.7536], ["Al", 0.3386, 0.5073, 0.6518], ["N", 0.9953, 0.2372, 0.7989], ["O", 0.4813, 0.0264, 0.635], ["O", 0.8846, 0.2305, 0.8535], ["N", 0.791, 0.3221, 0.789]]}, "definitions": "The barrier for holes is the channel's valence edge less the insulator's, and that for electrons is the insulator's conduction edge less the channel's. By our own rule, the glass's valence edge passes over one filled level for every 20 anions, which in oxides usually puts it 0.2 to 0.7 eV under the highest, and with nitrogen can put it further. Its conduction edge passes over up to as many empty levels that are spread over fewer than ten atoms.", "run_times": ["r²SCAN and HSE06 on the channel's crystal (4 atoms): 11 s on 16 vCPUs (Intel Xeon).", "melt, quench and vibrations of the glass with PET-MAD, 6 runs (133 atoms): 2,437 to 2,670 s each on 4 vCPUs (AMD EPYC).", "r²SCAN relaxation of the glass in the DFT code, 6 runs (133 atoms): 77 to 305 s each on 16 vCPUs (AMD EPYC, Intel Xeon).", "levels of the glass in the DFT code, once with HSE06 and twice with dielectric-dependent PBE0, 6 runs (133 atoms): 147 to 272 s each on 16 vCPUs (AMD EPYC, Intel Xeon).", "melt and quench of the insulator on the channel with PET-MAD, 10 runs (317 atoms): 790 to 1,867 s each on 16 vCPUs (AMD EPYC, Intel Xeon).", "r²SCAN relaxation of the stack in the DFT code, 10 runs (407 atoms): 288 to 998 s each on 16 vCPUs (AMD EPYC, Intel Xeon)."]}